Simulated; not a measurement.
{"formula": "SrBiMnFeO6", "space_group": "R3", "property": "surface energy and band edges", "of": {"face": "(1 0 -1 4)", "terminations": ["half a plane of O, with 2 O at 0.28 Å and Bi at 1.19 Å beneath it as cut", "half a plane of O, with O at 1.14 Å beneath it as cut"]}, "method": {"name": "r²SCAN+U (U = 1.7 eV on Mn and 2.5 eV on Fe) on a slab", "program": "dft"}, "notes": ["The cut leaves half of one plane on each side, and a face that ends in a whole plane can have very different values.", "The cut breaks 14.0 Sr–O (2.52 to 3.00 Å), 4.7 Bi–O (2.34 to 2.47 Å), 4.7 Fe–O (1.99 to 2.03 Å) and 4.7 Mn–O (1.89 to 1.95 Å) bonds per nm², for the two new faces together.", "The slab's two sides differ, so its energy and stress are their means, and any pair of numbers is in the order of the terminations.", "With a U, the d or f electrons at a face may have several states, and no other was sought.", "The slab is bare and stoichiometric. A learned potential (PET-OMat) chose its cut.", "The values leave out spin–orbit coupling.", "The remaining notes are on the crystal's structure and ground state.", "In our tests on oxides, the gap in r²SCAN with a U missed measured ones by 0.5 eV on average, and was about as often too wide as too narrow.", "r²SCAN+U can choose the wrong magnetic order, or give one to a crystal that really has none."], "caution": "Some of these results are doubtful; see the notes after them.", "values": {"mean_surface_energy_J_per_m2": null, "ionisation_energy_eV": null, "electron_affinity_eV": null}, "structure": {"cell": {"a": 5.507, "c": 13.349}, "sites": [["Sr", "3a", 0, 0, 0], ["Bi", "3a", 0, 0, 0.4788], ["Mn", "3a", 0, 0, 0.2518], ["Fe", "3a", 0, 0, 0.7533], ["O", "9b", 0.0214, 0.554, 1.0109], ["O", "9b", 0.1139, 0.3425, 0.8399]], "relaxed_in": "r²SCAN+U (U = 1.7 eV on Mn and 2.5 eV on Fe)", "starting_structure": "a calculated one from the Materials Project", "slab": {"atoms": 120, "thickness_A": 16.4, "surface_cell": {"a": 9.52, "b": 9.52, "gamma": 70.7}}}, "ground_state": {"method": "r²SCAN+U", "program": "dft", "energy_above_hull_meV_per_atom": 8, "magnetic_order": "ferromagnetic"}, "notes_on_the_results": {"notes": ["As cut, the slab has an electric field inside, from a polar cut or from charge that passes between its sides, and it wasn't relaxed. Another termination of this face needn't have one. Such a field tilts a slab's levels, and makes its energy depend on its thickness. So its figures are unreliable, and none is given as a value."], "on_the_method": {"known_error": "None applies, since it gives no value."}}, "run_times": {"this_property": ["The learned potential PET-OMat, first guess at the structure, which DFT may not use (10 atoms): 11 s on 4 vCPUs (AMD EPYC).", "The learned potential PET-OMat, screening and relaxations of candidate slabs, 5 runs (at most 96 atoms): from 54 s (1 face) to 5.5 min (13 faces) on 16 vCPUs (AMD EPYC), summing to 12 min.", "r²SCAN+U single point, 33 runs (spin-polarised): from 16 s (20 atoms, 54 k-points) to 25 min (120 atoms, 35 k-points, cell with vacuum) on 16 vCPUs (AMD EPYC), summing to 2.5 h.", "r²SCAN+U single point, 7 runs (10 atoms, spin-polarised): from 24 s (96 k-points) to 85 s (312 k-points) on 4 vCPUs, summing to 5.0 min.", "r²SCAN+U relaxation in a fixed cell, 10 runs (spin-polarised, cell with vacuum): from 65 s (40 atoms, 9 k-points, 6 steps) to 13 min (80 atoms, 28 k-points, 7 steps) on 16 vCPUs (AMD EPYC), summing to 52 min.", "r²SCAN+U relaxation in a fixed cell (120 atoms, 20 k-points, spin-polarised, cell with vacuum, 10 steps): 12 min on 32 vCPUs (AMD EPYC).", "r²SCAN+U single point with band energies, 3 runs (spin-polarised, cell with vacuum): from 4.2 min (60 atoms, 24 k-points, bands at 29 k-points) to 24 min (120 atoms, 35 k-points, bands at 17 k-points) on 16 vCPUs (AMD EPYC), summing to 37 min.", "r²SCAN+U single point with band energies (10 atoms, 4×4×4 k-mesh, bands at 1 k-point, spin-polarised): 10 s on 4 vCPUs (AMD EPYC).", "HSE06 single point (10 atoms, 4×4×4 k-mesh, spin-polarised): 26 s on 16 vCPUs (Intel Xeon).", "HSE06 single point, 4 runs (spin-polarised, cell with vacuum): from 3.6 min (40 atoms, 9 k-points) to 16 min (80 atoms, 6 k-points) on 16 vCPUs (AMD EPYC), summing to 33 min.", "Together these used 83 vCPU-hours.", "These runs were for 9 cuts of its faces together."]}}